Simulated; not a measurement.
{"formula": "NpI2Br", "space_group": "C2/m", "property": "refractive index and optical absorption", "method": {"name": "r²SCAN+rVV10 by independent particles, moved to HSE06's gap, without excitons, local fields, phonons or spin–orbit coupling", "program": "dft", "known_error": "We have no test on magnets, and in our tests on 54 other crystals with direct gaps over 1.2 eV, it missed the refractive index measured below the gap by 3% on average."}, "notes": ["In a magnet one shift for all transitions is crude, and those within an ion's own shell, which colour many such crystals, are missing. Local fields would lower the index and the absorption most for light polarised perpendicular to its layers. In our tests on four layered semiconductors, that index less the one within the layers was 0.2 to 0.6 too high, so a large birefringence may be half the real one, and a small one many times too small or of the wrong sign. With Np, spin–orbit coupling could lower the edge by anything from almost nothing to about 1.2 eV, and no value from this spectrum is corrected for that. If p, d or f levels of Np and I form a band edge, spin–orbit coupling mixes them, which can brighten a weak or forbidden transition, though not one that parity forbids, and can shrink the spread between polarisations. r²SCAN+rVV10 misplaces the f levels of Np, so the transitions from or to them are unreliable.", "Spin–orbit coupling, which is left out, splits a partly filled f shell, and may change the gap and this spectrum markedly.", "The onsets share the error of HSE06's gap. We have no test on such magnets, and in our tests on four magnetic dioxides of actinides HSE06 missed the measured gap by 0.3 eV on average.", "Coordinates of k are in the reciprocal axes of the conventional cell.", "The remaining notes are on the crystal's structure and ground state.", "A partly filled 5f shell has several states in r²SCAN, and a calculation can end in one that is up to 0.1 eV per atom above the lowest, with another gap and another ranking of the magnetic orders.", "The ground state's moments on neptunium are the spins alone, without the orbital moments that spin–orbit coupling brings. The real moments on neptunium, and their order, may be quite different, or they may vanish.", "r²SCAN puts the filled 5f levels of neptunium too high and the empty ones too low, so the real gap may be much wider than r²SCAN's, as it was by 1.5 to 2 eV in our tests of three dioxides.", "With spin–orbit coupling a gap in r²SCAN+rVV10 is usually too narrow, so it needn't be nearer the real one than the gap without.", "r²SCAN+rVV10 can choose the wrong magnetic order, or give one to a crystal that really has none."], "caution": "The crystal's structure or ground state is in some doubt; see the notes after the results.", "structure": {"cell": {"a": 7.254, "b": 12.9, "c": 4.515, "beta": 127.38}, "sites": [["Np", "2a", 0, 0, 0], ["I", "4h", 0, 0.1664, 0.5], ["Br", "2d", 0, 0.5, 0.5]], "relaxed_in": "r²SCAN+rVV10", "starting_structure": "a calculated one from the Alexandria database"}, "values": {"refractive_index_at_long_wavelengths": 2.06, "electronic_permittivity": 4.24, "refractive_index_at_589_nm": 2.18, "refractive_index_at_589_nm_by_polarisation": {"along b": 2.08, "nearly perpendicular to the bc plane": 2.09, "at 6° from c": 2.38}, "birefringence_at_long_wavelengths": 0.173, "birefringence_at_589_nm": 0.299, "abbe_number": null, "onset_of_direct_absorption_at_1_per_μm_eV": 2.65, "onset_above_band_gap_eV": 0.25, "onset_of_direct_absorption_at_10_per_μm_eV": 2.86, "direct_absorption_at_589_nm_per_μm": 0, "efficiency_of_an_ideal_solar_cell_0.5_μm_thick_by_direct_absorption_percent": 8.7}, "ground_state": {"method": "r²SCAN+rVV10", "program": "dft", "energy_above_hull_meV_per_atom": 82, "magnetic_order": "ferromagnetic", "kind_of_order_is_decided_in_this_method": false}, "notes_on_the_results": {"notes": ["Every transition is moved up by 1.03 eV, which makes the least direct gap 2.63 eV, as in HSE06. The band gap in HSE06 is 2.39 eV, and without phonons nothing is absorbed between the two.", "The transition across r²SCAN+rVV10's least direct gap, at the zone-boundary point k = (0, 1, 0), is weak: its Kane energy 2|p|²/m is 0.81 eV, as a mean over polarisations. The first transition at that point whose mean Kane energy is 1 eV or more lies 2.17 eV higher.", "Some polarisation reaches 1 per μm at 2.63 eV, and at 2.88 eV all of them do, a spread of 0.25 eV. The first polarisation lies at 4° from c and the last along b, 90° apart.", "Up to 10 eV, the mean ε₂, smoothed by 0.1 eV, has peaks of 1.8 at 3.0 eV, 4.2 at 6.0 eV and 6.5 at 8.3 eV.", "The mean index rises by 0.1897 from 656 to 486 nm, for an Abbe number of 6.2, which doesn't count, since the crystal absorbs at or near those wavelengths.", "Sunlight (AM1.5G) offers 7.6 mA/cm² above the band gap of 2.39 eV, of which a film 500 nm thick on a mirror, with no reflection at its front, absorbs 4.5 by direct transitions. With only the radiative loss of a perfect absorber with that gap, a film's efficiency would be 8.7%.", "The remaining notes are on the crystal's structure and ground state.", "The crystal's relaxation began in space group P-1 with 4 atoms in the primitive cell, and ended within 0.03 Å of the higher symmetry of space group C2/m.", "The magnetic order is undecided, since the lowest states are too close to rank with confidence.", "The gap depends on the order: in r²SCAN+rVV10 and on the same k-points, another state, with opposed spins and no net moment, has a gap that is 0.11 eV wider."]}, "run_times": {"this_property": ["HSE06 single point with band energies, 2 runs (4 atoms, 48 k-points, bands at 6 k-points, spin-polarised): 5.2 to 6.4 min each on 16 vCPUs (Intel Xeon).", "PBEsol+U single point, 3 runs (4 atoms, 16 k-points, spin-polarised): 10 to 55 s each on 4 vCPUs (Intel Xeon), summing to 95 s.", "PBEsol+U search for the lowest filling of the orbitals (4 atoms, 16 k-points, spin-polarised, light settings): 3.3 min on 4 vCPUs (Intel Xeon).", "r²SCAN+rVV10 single point with independent-particle optics, 2 runs (4 atoms, 288 k-points, spin-polarised): 6.0 min (1 k-point for the optics, 22 empty bands) and 9.2 min (41 empty bands, k·p interpolation between the k-points) on 16 vCPUs (Intel Xeon).", "Together these used 7.5 vCPU-hours."]}}